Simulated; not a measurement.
{"formula": "Sc3InC", "space_group": "Pm-3m", "property": "surface energy and work function", "of": {"face": "(1 1 0)", "terminations": ["2 Sc, with ScInC at 1.61 Å beneath it as cut", "ScInC, with 2 Sc at 1.61 Å beneath it as cut"]}, "method": {"name": "r²SCAN on a slab", "program": "dft", "known_error": "In our r²SCAN tests, work functions were 0.2 eV too low on average and up to 0.7 (37 faces of 16 crystals), and five elements' mean surface energies within 21% of measurement; compounds' are untested."}, "notes": ["The surface stress is rough: in our test on one face of a metal, it went from 0.8 to 1.9 N/m with the mesh and the thickness.", "The cut breaks 20.6 Sc–In (3.21 Å), 20.6 Sc–Sc (3.21 Å) and 6.9 Sc–C (2.27 Å) bonds per nm², for the two new faces together.", "The slab's two sides differ, so its energy and stress are their means, and any pair of numbers is in the order of the terminations.", "The slab is bare and stoichiometric. A learned potential (PET-OMat) chose its cut and starting positions, from which r²SCAN relaxed it, with its middle held. A reconstruction may have been missed, and no other thickness was tried."], "structure": {"cell": {"a": 4.543}, "sites": [["Sc", "3c", 0, 0.5, 0.5], ["In", "1a", 0, 0, 0], ["C", "1b", 0.5, 0.5, 0.5]], "relaxed_in": "r²SCAN", "starting_structure": "a calculated one from the Materials Project", "slab": {"atoms": 25, "thickness_A": 16.1, "surface_cell": {"a": 4.54, "b": 6.42, "gamma": 90.0}}}, "values": {"mean_surface_energy_J_per_m2": 2.23, "work_function_eV": [2.94, 3.65], "mean_tensile_surface_stress_averaged_over_directions_N_per_m": 0.8, "outer_atoms_move_out_from_slab_middle_A": [{"Sc": -0.09}, {"Sc": 0.07, "In": -0.23, "C": -0.15}]}, "ground_state": {"method": "r²SCAN", "program": "dft", "energy_above_hull_meV_per_atom": 0, "magnetic_order": "none"}, "notes_on_the_results": {"notes": ["Another cut of this face gives 1.88 J/m²."]}, "run_times": {"this_property": ["The learned potential PET-OMat, first guess at the structure, which DFT may not use (5 atoms): 7 s on 4 vCPUs (Intel Xeon).", "The learned potential PET-OMat, screening and relaxations of candidate slabs, 3 runs (at most 112 atoms): from 39 s (1 face) to 1.8 min (7 faces) on 16 vCPUs (AMD EPYC), summing to 3.2 min.", "r²SCAN relaxation in a fixed cell, 5 runs (cell with vacuum): from 12 s (15 atoms, 64 k-points, 4 steps) to 88 s (60 atoms, 24 k-points, 5 steps) on 16 vCPUs (AMD EPYC), summing to 4.0 min.", "r²SCAN single point, 4 runs: from 16 s (5 atoms, 2,160 k-points) to 45 s (15 atoms, 144 k-points, cell with vacuum) on 4 vCPUs (AMD EPYC), summing to 2.2 min.", "r²SCAN single point, 5 runs: from 28 s (30 atoms, 81 k-points, cell with vacuum) to 67 s (60 atoms, 45 k-points, cell with vacuum) on 16 vCPUs (AMD EPYC), summing to 4.1 min.", "Together these used 3.2 vCPU-hours.", "These runs were for 5 cuts of its faces together."]}}